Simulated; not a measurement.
{"formula": "Mn4SiO4(TeO3)Cl2", "space_group": "P2_1/m", "property": "Bader charges", "method": {"name": "r²SCAN+U+rVV10 (U = 1.7 eV on Mn), with Bader's analysis of the density", "program": "our DFT code", "known_error": "In our tests on over 100 crystals, our DFT code's and VASP's mean charges of an element differed by 0.01 e in the median, and by about 0.3 e at most, in perchlorates, where our DFT code's match a calculation with all the electrons."}, "notes": ["Sites are numbered by element in the order of the structure's list, and are given only where an element's atoms differ by 0.05 e or more.", "A Bader charge is not an oxidation state: in a salt it's usually smaller, and in an alloy it also counts how the atoms share the space.", "Our own script averages the atoms' charges, and gives any maximum of the density on a bond between two like atoms of a non-metal or metalloid to those atoms.", "The values leave out spin–orbit coupling.", "The remaining notes are on the crystal's structure and ground state.", "In our tests on oxides of divalent Mn or Ni, the gap in r²SCAN with a U was mostly too narrow, by up to 1.8 eV.", "r²SCAN+U+rVV10 can choose the wrong magnetic order, or give one to a crystal that really has none."], "caution": "The crystal's structure or ground state is in some doubt; see the notes after the results.", "values": {"mean_charges_e": {"Mn": 1.54, "Si": 3.31, "O": -1.47, "Te": 2.32, "Cl": -0.75}, "charges_of_unlike_sites_e": {"Mn1": 1.5, "Mn2": 1.59, "Mn3": 1.54, "O1": -1.58, "O2": -1.33, "O3": -1.59, "O4": -1.31, "O5": -1.59}, "mean_basin_volumes_Å3": {"Mn": 10.7, "Si": 2.8, "O": 13.9, "Te": 19.9, "Cl": 28.4}}, "structure": {"cell": {"a": 5.489, "b": 6.384, "c": 12.568, "beta": 94.25}, "sites": [["Mn", "2e", 0.0122, 0.25, 0.3313], ["Mn", "2e", 0.1446, 0.25, 0.8321], ["Mn", "4f", 0.3627, 0.0066, 0.1426], ["Si", "2e", 0.8456, 0.25, 0.0614], ["O", "2e", 0.1277, 0.25, 0.1121], ["O", "2e", 0.4844, 0.25, 0.7526], ["O", "2e", 0.8364, 0.25, 0.9302], ["O", "4f", 0.1065, 0.5446, 0.2807], ["O", "4f", 0.2895, 0.5357, 0.9036], ["Te", "2e", 0.7036, 0.25, 0.6414], ["Cl", "2e", 0.1478, 0.25, 0.5175], ["Cl", "2e", 0.5711, 0.25, 0.3254]], "relaxed_in": "r²SCAN+U+rVV10 (U = 1.7 eV on Mn)", "starting_structure": "a measured one from the Crystallography Open Database"}, "ground_state": {"method": "r²SCAN+U+rVV10", "program": "our DFT code", "energy_above_hull_meV_per_atom": 0, "magnetic_order": "antiferromagnetic"}, "notes_on_the_results": {"notes": ["The remaining notes are on the crystal's structure and ground state.", "In its magnetic order, a distortion shifts atoms by up to 0.01 Å, which is averaged out in the structure that is given."]}, "run_times": {"this_property": ["Our DFT code, r²SCAN+U+rVV10 single point with Bader charges (60 atoms, 60 k-points, spin-polarised): 5.5 min on 16 vCPUs (AMD EPYC)."]}}